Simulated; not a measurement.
{"defect": "a vacancy of O", "place": "9.5 Å from the electrode's outer plane at interface 2, in the monoclinic HfO₂", "stack": "monoclinic HfO₂(010) between Mo(110) electrodes with 5.6 more O per nm²", "series": ["A vacancy of O (4-fold in the interior), in a stack of monoclinic HfO₂(010) between Mo(110) electrodes with 5.6 more O per nm², by its depth"], "model": "The clean cell has 255 atoms and an area of 107 Å², with sides of 10.6 and 10.2 Å. It repeats the electrode and the oxide with no vacuum, so it's a shorted capacitor with two interfaces, whose outer planes of metal are 21.5 Å apart. The electrode is 5 atomic planes of bcc Mo(110). It's strained by +2.5% and −1.0% in the plane, to fit the oxide, which has r²SCAN's lattice. The oxide has 6 O atoms beyond its formula for each interface. From interface 1 to 2, its planes of 8 cations have 14, 16, 16, 16, 16, 16, 16 and 14 O atoms before, between and after them. The learned potential PET-MAD annealed its faces from 2200 K, with springs that kept the electrode whole and the layers from mixing. r²SCAN took the lowest of 3 such stacks, tried 14 local disturbances on it (none of the last round lowered it by over 0.06 eV), and relaxed its atoms and period. It is one model, and a real interface has many structures.", "method": "Plane-wave PAW DFT in our DFT code, with waves that fade out about a cutoff of 510 eV and end at 561, a shifted 2×2×1 k-mesh and 0.2 eV of Gaussian smearing, extrapolated to none. The meta-GGA r²SCAN and the screened hybrid HSE06 each relaxed all the atoms, and the meta-GGA LAK is a single point on r²SCAN's structures. Each functional's last run had a search for lower electronic states, and a free spin unless a note says otherwise. A hybrid gives the oxide the widest gap of these, and is the least suited to the metal. The learned potential PET-MAD relaxed 11 starts at this site. r²SCAN relaxed 1 of the resulting forms and the unrelaxed site, and then the lowest with its ions moved as for a higher and a lower charge. HSE06 began from r²SCAN's lowest, from any near rival of another charge, from the unrelaxed site, and with those moves if a level lay near the Fermi level. Before r²SCAN's lowest form was chosen, another learned potential relaxed 64 distortions of the best so far, which gave no new form to try. The lattice is the clean stack's. Every formation energy includes r²SCAN's step to a 4×4×1 mesh, which is +0.00 eV. The oxide's band edges are its bulk's in the same functional, lined up by the potential at its inner atoms. The cell is neutral, so any charge on the defect comes from the electrodes, whose Fermi level sets it. Every value is for this cell's 9.4 × 10¹³ defects per cm², with no correction to a lone defect. Inside the oxide that density favours smaller charges, lowers a positive defect's levels and raises a negative one's. No value has vibrations or temperature.", "known_errors": "Against 10 measured barriers for electrons, in stacks with stoichiometric interfaces, HSE06 was 1.34 eV off on average (42% of their size), mostly too low. That failed our check, as it did no better between like cases than predicting no change. Against 8 measured barriers for electrons, in stacks with oxidised interfaces, HSE06 was 0.80 eV off on average (25% of their size), mostly too low. That failed our check, as it did no better between like cases than predicting no change. A defect's shift of the barrier had the measured sign in 9 of 9 cases in HSE06, as a median over sites, though 7 of those medians were under 0.1 eV. No formation energy or size of a shift was checked. Where this model's barriers differ from a real gate's, a defect inside the oxide can take another charge there, and its energy differs by about its charge times that. In r²SCAN, doubling the cell's area (at one k-point) lowered the formation energies of charged defects inside the oxide by 0.07 to 0.21 eV in HfO₂ (four cases, averaging 3.5% of their mean size) and by 0.4 to 0.5 eV in SiO₂ (three, 23%). It moved two in amorphous Al₂O₃ by −0.1 and +0.7 eV, the second of which had rebuilt the small cell's glass, and two at an interface by up to 0.06 eV. A harder search, from other random starts, agreed within 0.02 eV in 22 of 23 sampled cases, and lowered one O vacancy in a glass by 1.4 eV (23%). Both used only PET-MAD. Further starts from another learned potential lowered 5 of 50 cases by over 0.1 eV, by a median of 0.4 eV (19%) and up to 4.8, and the method says whether this case had those. No search annealed, so a lower form can still be missed, above all in a glass.", "conventions": "A formation energy exchanges atoms with O₂ molecules. Edges and peaks count from the Fermi level, and the near atoms' places from the defect, with z rising through the oxide from interface 1 to 2. The barrier runs from the Fermi level to the oxide's conduction edge, and HSE06's is for its own relaxed stack. The bands' shift fades towards a far electrode because the two are shorted. A peak is one in the density of Kohn–Sham states on the oxide's atoms near the defect, between −5 and +2.8 eV, and isn't a charge transition level. An orbital of both spins that lay wholly on those atoms would count as two states. The defect's charge state counts from the clean site, and is inferred from the count of electrons, the spin and the electrode's gain of Bader electrons, where those agree. Other charge states are given if they were found within 0.7 eV in r²SCAN, or 0.35 in HSE06. The electrode's gain is a tenth to four fifths of the charge, since the oxide's polarisation offsets part of it, and its outer layer can take part. The energy of moving this site's O atom elsewhere is the vacancy's formation energy plus that of the O in its new place, in a separate cell with r²SCAN's structure, so the two don't interact. A negative scavenging energy means that the electrode's interior would take it. An O that is added at the interface often takes another's site and pushes that one along it or into the oxide, so its energy depends on this model's structure.", "the_site_in_the_clean_stack_in_r²SCAN": [{"atom": "O170", "bonds_angstrom": ["Hf 2.14", "Hf 2.16", "Hf 2.23", "Hf 2.26"], "bader_charge": -1.39}], "formation_energy_eV": {"HSE06": 6.49, "LAK": 6.7, "r²SCAN": 6.78}, "inferred_charge_state": {"HSE06": "0", "LAK": "0", "r²SCAN": "0"}, "scavenging_energies_eV": {"between the electrode's inner atoms": {"HSE06": 5.99, "LAK": 6.04, "r²SCAN": 5.93}}, "moving_its_O_to_the_nearer_interface_eV": {"HSE06": 2.73, "LAK": 2.9, "r²SCAN": 2.8}, "electron_barrier_of_the_clean_interface_eV": {"HSE06": 1.55, "LAK": 1.36, "r²SCAN": 1.21}, "agreement_of_the_functionals": {"formation_energy": "the same sign in all, with a spread of 0.29 eV, or 4% of its mean size"}, "relaxed_structure": {"HSE06": {"bonds_angstrom": {"Hf158": {"O166": 2.05, "O142": 2.05, "O155": 2.13, "O145": 2.16, "O148": 2.21, "O175": 2.23}, "Hf180": {"O164": 2.03, "O188": 2.09, "O176": 2.12, "O193": 2.15, "O175": 2.21, "O196": 2.25}, "Hf186": {"O202": 2.04, "O178": 2.06, "O174": 2.12, "O190": 2.14, "O196": 2.15, "O192": 2.24}, "Hf160": {"O176": 2.03, "O152": 2.05, "O148": 2.12, "O165": 2.14, "O174": 2.14, "O144": 2.27}}, "distances_across_the_vacancy_angstrom": {"Hf180–Hf160": {"now": 3.4, "clean": 3.42}, "Hf186–Hf160": {"now": 3.45, "clean": 3.44}, "Hf180–Hf186": {"now": 3.44, "clean": 3.44}, "Hf158–Hf180": {"now": 3.43, "clean": 3.46}, "Hf158–Hf160": {"now": 3.56, "clean": 3.57}, "Hf158–Hf186": {"now": 4.02, "clean": 4.02}}, "largest_move_of_a_host_atom_angstrom": {"within 5 Å": 0.05, "beyond": 0.01}, "near_atoms_angstrom": {"Hf158": [1.27, 0.88, -1.48], "Hf180": [1.21, -1.38, 1.1], "Hf186": [-1.36, 0.86, 1.56], "Hf160": [-1.42, -1.4, -1.04], "O176": [-0.52, -2.41, 0.47], "O148": [-0.16, -0.48, -2.48], "O174": [-2.6, 0.0, 0.07], "O175": [2.61, 0.0, 0.08], "O196": [-0.15, -0.51, 2.68], "O166": [1.28, 2.6, -0.37], "O178": [-1.34, 2.59, 0.44], "O190": [0.37, 1.92, 2.22], "O164": [2.13, -2.44, -0.36], "O142": [0.36, 1.92, -2.99], "O145": [2.49, -0.52, -2.58], "O193": [2.5, -0.51, 2.6], "O154": [-2.29, 1.94, -2.17], "O192": [-2.79, -0.52, 2.6], "O144": [-2.8, -0.51, -2.61], "O165": [-3.17, -2.44, -0.37], "O188": [1.19, -3.11, 2.27], "O152": [-1.42, -3.15, -2.13], "O155": [3.01, 1.92, -2.14], "O202": [-2.27, 1.92, 3.04]}}, "r²SCAN": {"bonds_angstrom": {"Hf158": {"O166": 2.05, "O142": 2.05, "O155": 2.14, "O145": 2.16, "O148": 2.21, "O175": 2.22}, "Hf180": {"O164": 2.03, "O188": 2.09, "O176": 2.12, "O193": 2.14, "O175": 2.21, "O196": 2.24}, "Hf186": {"O202": 2.03, "O178": 2.06, "O174": 2.11, "O190": 2.14, "O196": 2.15, "O192": 2.24}, "Hf160": {"O176": 2.03, "O152": 2.05, "O148": 2.11, "O174": 2.15, "O165": 2.15, "O144": 2.26}}, "distances_across_the_vacancy_angstrom": {"Hf180–Hf160": {"now": 3.39, "clean": 3.42}, "Hf186–Hf160": {"now": 3.43, "clean": 3.43}, "Hf180–Hf186": {"now": 3.43, "clean": 3.44}, "Hf158–Hf180": {"now": 3.41, "clean": 3.45}, "Hf158–Hf160": {"now": 3.55, "clean": 3.57}, "Hf158–Hf186": {"now": 4.0, "clean": 4.01}}, "largest_move_of_a_host_atom_angstrom": {"within 5 Å": 0.06, "beyond": 0.02}}}, "electrons": {"HSE06": {"oxide_edges_nearest_the_defect_in_the_clean_stack_eV": {"valence": -4.08, "conduction": 1.6}, "those_edges_as_the_layer_of_defects_shifts_them_eV": {"valence": -4.09, "conduction": 1.59}, "peaks_that_it_adds_in_that_gap": [{"eV": -1.14, "state": "filled", "states_on_the_near_atoms": 1.8, "mostly_on": ["Hf180", "Hf158", "Hf160", "Hf186"]}], "bader_electrons_gained_by_the_electrode": 0.0, "bader_charges": {"Hf158": 2.53, "Hf180": 2.06, "Hf186": 2.62, "Hf160": 2.58}, "their_changes_from_the_clean_stack": {"Hf158": -0.24, "Hf180": -0.71, "Hf186": -0.16, "Hf160": -0.19}, "spin_on_the_near_atoms_muB": 0.0, "shift_of_the_oxide's_bands_eV_by_distance_from_that_interface": {"4 Å": 0.0, "7 Å": -0.01, "11 Å": -0.01, "15 Å": -0.01, "17 Å": -0.01}}, "LAK": {"oxide_edges_nearest_the_defect_in_the_clean_stack_eV": {"valence": -3.4, "conduction": 1.4}, "those_edges_as_the_layer_of_defects_shifts_them_eV": {"valence": -3.4, "conduction": 1.4}, "peaks_that_it_adds_in_that_gap": [{"eV": -0.94, "state": "filled", "states_on_the_near_atoms": 1.8, "mostly_on": ["Hf180", "Hf158", "Hf160", "Hf186"]}], "bader_electrons_gained_by_the_electrode": 0.01, "bader_charges": {"Hf158": 2.54, "Hf180": 2.01, "Hf186": 2.63, "Hf160": 2.6}, "their_changes_from_the_clean_stack": {"Hf158": -0.24, "Hf180": -0.76, "Hf186": -0.15, "Hf160": -0.18}, "spin_on_the_near_atoms_muB": 0.0, "shift_of_the_oxide's_bands_eV_by_distance_from_that_interface": {"4 Å": 0.0, "7 Å": 0.0, "11 Å": 0.0, "15 Å": -0.01, "17 Å": 0.0}}, "r²SCAN": {"oxide_edges_nearest_the_defect_in_the_clean_stack_eV": {"valence": -3.33, "conduction": 1.26}, "those_edges_as_the_layer_of_defects_shifts_them_eV": {"valence": -3.33, "conduction": 1.25}, "peaks_that_it_adds_in_that_gap": [{"eV": -0.83, "state": "filled", "states_on_the_near_atoms": 1.8, "mostly_on": ["Hf180", "Hf158", "Hf160", "Hf186"]}], "bader_electrons_gained_by_the_electrode": 0.0, "bader_charges": {"Hf158": 2.47, "Hf180": 2.05, "Hf186": 2.56, "Hf160": 2.53}, "their_changes_from_the_clean_stack": {"Hf158": -0.26, "Hf180": -0.67, "Hf186": -0.17, "Hf160": -0.2}, "spin_on_the_near_atoms_muB": 0.0, "shift_of_the_oxide's_bands_eV_by_distance_from_that_interface": {"4 Å": 0.0, "7 Å": 0.0, "11 Å": 0.0, "15 Å": -0.01, "17 Å": 0.0}}}, "in_a_second_code": {"about": "r²SCAN single points in VASP at 600 eV, on the same structures and 2×2×1 mesh, with and without spin, and with its own molecules' energies and our DFT code's step to the denser mesh.", "formation_energy_eV": 6.85}, "run_times": ["search of the defect's forms with the learned potential PET-MAD, 3 runs (254 to 256 atoms): 107 to 264 s each on 16 vCPUs (Intel Xeon).", "relaxation with r²SCAN in our DFT code, 16 runs (255 to 256 atoms): 154 to 1,318 s each on 16 vCPUs (AMD EPYC, Intel Xeon).", "single point with r²SCAN in our DFT code, 8 runs (254 to 256 atoms): 266 to 1,322 s each on 32 vCPUs (AMD EPYC, Intel Xeon).", "relaxation with r²SCAN in our DFT code, 4 runs (254 atoms): 532 to 1,667 s each on 32 vCPUs (AMD EPYC, Intel Xeon).", "relaxations with a learned potential, and not DFT, 3 runs (254 to 256 atoms): 8 to 12 s each on one shared H100.", "single point with HSE06 in our DFT code, 3 runs (254 to 256 atoms): 233 to 310 s each on one H100.", "relaxation with HSE06 in our DFT code (255 atoms): 40 s on one H200.", "single point with HSE06 in our DFT code, 2 runs (255 to 256 atoms): 215 to 325 s each on one H200.", "relaxation with HSE06 in our DFT code, 3 runs (254 atoms): 44 to 205 s each on one H100.", "single point with LAK in our DFT code, 4 runs (254 to 256 atoms): 1,288 to 1,658 s each on 32 vCPUs (AMD EPYC).", "survey of an interstitial's places with the learned potential PET-MAD, 2 runs (256 atoms): 97 to 112 s each on 16 vCPUs (Intel Xeon).", "single point with PBEsol in our DFT code, 3 runs (255 to 256 atoms): 464 to 727 s each on 32 vCPUs (AMD EPYC)."]}